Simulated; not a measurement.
{"material": "amorphous SiO₂/largely crystalline HfO₂ with an oxide layer of 75% Al and 25% Lu", "family": "dipole layers between amorphous silica and largely crystalline hafnia", "design": {"dopant": "Al", "codopant": "Lu", "share": 25}, "added_cations_1e14_per_cm2": {"Al": 5.44, "Lu": 1.81}, "method": "Learned potentials made this structure. NEP89 quenched the two films, and PET-MAD relaxed them, and then, with every mass set to 25 u, melted the middle of the stack at 5000 K, held it at 3200 K for 4.5 ps, cooled it to 1400 K in 9 ps and then to 100 K, and relaxed it. r²SCAN at 500 eV (PAW, Γ point, dipole correction) then relaxed it for up to 12 steps, towards 0.12 eV/Å. Atoms tagged 0 stayed where the potentials put them, and those tagged 2 moved as one body. The undoped stacks' and crystalline oxides' values were calculated beforehand in the DFT code, with the same PAW files. A threshold shift is the vacuum step of a blank, which is the same stack with a layer of HfO₂, less this stack's.", "check_against_measurements": "This method missed its check: for six elements, differences between mean shifts were 0.32 V off, where 0.25 was allowed and predicting no change gives 0.44. That supports a large change's direction, and not its size. The other quantities are unchecked. Measured with Al alone, in other stacks: +40 mV for each 10¹⁴/cm² (Suarez-Segovia et al., IEEE Electron Device Letters), and +0.12 V for 0.56 nm of its oxide (Zheng et al., IEEE Transactions on Electron Devices, 2022). No measured shift was compared for Lu.", "limits": "There is no silicon channel, gate metal or fixed charge, and the layer was put at the interface by hand. The potentials have no explicit long-range electrostatics. PET-MAD's energies favour large dipoles more than r²SCAN's do, so it probably exaggerates differences between layers. The slab's free faces can set its gap. The melt's height is fixed by an assumed volume for each oxide, which the added thickness mostly repeats.", "note": "This is one small glass. Its step scatters from glass to glass by 0.6 to 1.2 V, depending on the layer, so only the mean of many is a prediction. A state's shares are as the DFT code divides it among the atoms, and another division would give other shares.", "zero_of_the_shifts": "The blank only adds HfO₂ to HfO₂, which should shift nothing, yet its vacuum step lies 0.26 ± 0.05 V from that of the stack with no layer, for an unknown cause. So the zero of these shifts is unsure by about that much, and those from the blank were mostly more negative than the measured ones. This layer's mean shift is negative from the blank and positive from the stack with no layer, so the calculation doesn't show which way it moves a threshold.", "threshold_shift_of_all_cells_V": {"mean": -0.041, "standard_error": 0.077, "cells": 127, "mean_from_the_stack_with_no_layer": 0.223}, "r2SCAN": {"vacuum_step_hafnia_less_silica_eV": -1.81, "slab_gap_eV": 3.383, "highest_filled_state_shares": {"O": 0.94, "Si": 0.01, "Hf": 0.01, "Al": 0.04, "Lu": 0.0}, "lowest_empty_state_shares": {"O": 0.39, "Si": 0.0, "Hf": 0.61, "Al": 0.0, "Lu": 0.0}, "threshold_shift_V": 0.665, "largest_force_left_eV_per_angstrom": 0.096, "dopants": {"Al": {"effective_coordination_number": 4.39, "oxygen_bond_angstrom": 1.813, "share_of_its_oxygens_on_Si": 0.43, "share_of_its_oxygens_on_Hf": 0.61}, "Lu": {"effective_coordination_number": 4.88, "oxygen_bond_angstrom": 2.211, "share_of_its_oxygens_on_Si": 0.67, "share_of_its_oxygens_on_Hf": 0.33}}, "Si_O_Si_bridges": 42, "oxygens_on_one_Si": 13, "O_O_bonds": 0}, "structure_from_the_learned_potentials": {"cell_angstrom": [10.5, 10.5, 29.0], "elements": "O O O O O O O O O Si O O Si Si O Si Si Si O O O O O O O Si O O O O O Si O O O O O O O O O O Si Si Si O Si O O O Si O O O Si Si O O Si Si Si O Si O Si Si O O Si O Si Si O Hf O O Hf Hf Hf O O Hf Hf O O O O Hf O O O O Hf Hf Hf Hf Hf O O O O Hf Hf O O O Hf O Hf O O O Hf Hf O O Hf O O Hf O Hf O O O Hf Hf O O O O O O Hf O O O O O O O O O O O O Al O Al Lu O Lu O O Al Al Al O O Al O O O O", "tags": "01101110110101000101001000100111001000011100110111111101000100000100111121112212122111121122111111222112222212221121222222121221111122122212111111111111111111111111", "positions_angstrom": [[2.528, 2.356, 8.013], [2.979, 8.334, 11.116], [8.973, 0.524, 10.687], [9.384, 2.866, 5.74], [1.452, 2.301, 10.367], [3.347, 6.886, 17.758], [8.8, 1.358, 15.265], [5.701, 1.542, 8.398], [4.066, 2.624, 10.24], [1.701, 7.986, 10.182], [9.777, 0.232, 6.01], [2.464, 5.667, 12.97], [1.121, 2.605, 8.787], [8.456, 0.179, 14.252], [4.651, 5.591, 5.47], [5.046, 5.304, 8.625], [5.757, 1.38, 6.786], [9.639, 9.603, 10.092], [10.267, 6.33, 7.826], [7.57, 1.016, 12.972], [6.161, 8.542, 8.128], [0.676, 4.146, 8.63], [2.131, 9.565, 13.924], [8.3, 8.687, 6.458], [2.06, 7.514, 8.611], [2.782, 2.344, 6.394], [3.128, 0.378, 10.898], [6.246, 7.569, 5.685], [6.214, 5.723, 7.593], [0.4, 7.347, 13.448], [0.737, 9.32, 10.223], [1.038, 6.228, 12.497], [2.756, 3.814, 5.707], [6.211, 10.37, 6.311], [6.521, 1.893, 10.878], [10.495, 1.789, 7.946], [9.468, 9.701, 8.464], [2.093, 6.323, 6.301], [4.251, 1.66, 6.172], [5.219, 9.185, 10.41], [9.197, 5.175, 10.055], [6.929, 7.112, 10.25], [6.706, 8.83, 6.631], [8.045, 3.649, 6.327], [3.96, 9.582, 11.378], [8.701, 3.098, 11.626], [3.29, 5.213, 6.289], [8.139, 5.801, 12.224], [0.105, 4.864, 12.312], [4.656, 6.67, 9.413], [2.882, 1.956, 11.112], [5.816, 4.096, 9.403], [7.124, 6.63, 15.004], [7.223, 3.832, 16.068], [1.117, 7.121, 7.34], [8.056, 1.6, 11.492], [1.428, 1.684, 5.746], [7.371, 4.934, 5.498], [9.78, 4.975, 8.592], [9.213, 4.659, 11.582], [6.162, 5.963, 5.988], [6.855, 2.518, 6.35], [9.676, 9.382, 6.894], [8.59, 4.231, 7.767], [10.389, 1.69, 6.314], [5.718, 7.908, 9.547], [3.717, 4.89, 7.819], [0.492, 8.458, 6.648], [7.833, 7.391, 11.55], [1.036, 6.732, 10.921], [5.55, 2.522, 9.68], [4.332, 7.576, 16.22], [3.51, 9.11, 23.53], [3.815, 1.851, 16.784], [3.505, 2.586, 18.858], [3.221, 3.59, 16.071], [1.762, 2.709, 23.099], [1.762, 7.958, 23.097], [1.932, 6.618, 19.346], [7.013, 6.669, 23.466], [1.308, 8.5, 18.667], [3.511, 5.294, 21.999], [5.262, 7.958, 23.098], [0.158, 9.111, 15.929], [3.956, 6.056, 15.612], [7.372, 9.698, 14.991], [4.957, 8.291, 14.795], [0.015, 0.045, 21.998], [8.88, 8.237, 18.143], [1.564, 5.055, 17.886], [0.009, 3.86, 23.523], [5.26, 9.425, 21.71], [1.824, 1.696, 19.457], [5.345, 1.49, 19.38], [6.81, 4.126, 17.989], [10.339, 9.56, 17.705], [7.339, 4.877, 14.284], [5.059, 5.051, 17.906], [0.012, 6.67, 23.466], [3.513, 1.42, 23.472], [1.762, 4.174, 21.708], [6.977, 9.396, 18.19], [3.217, 9.356, 18.353], [8.764, 9.429, 21.706], [1.764, 1.447, 21.518], [8.765, 6.7, 21.511], [8.762, 2.707, 23.092], [0.012, 9.112, 23.523], [8.982, 1.72, 19.237], [7.009, 3.858, 23.519], [5.258, 1.446, 21.512], [7.013, 1.419, 23.462], [8.528, 6.7, 19.415], [5.086, 6.713, 19.279], [5.262, 6.697, 21.514], [8.604, 0.265, 17.876], [5.26, 2.708, 23.093], [8.761, 4.177, 21.704], [8.767, 1.449, 21.51], [0.011, 5.294, 21.997], [1.764, 6.696, 21.514], [7.012, 0.042, 21.997], [0.071, 0.367, 19.678], [3.512, 3.861, 23.525], [5.595, 2.384, 17.509], [7.011, 5.294, 21.997], [3.512, 0.043, 22.003], [10.497, 5.802, 19.789], [8.727, 5.225, 18.085], [4.566, 10.023, 12.83], [3.495, 5.491, 19.956], [2.14, 0.664, 17.662], [1.764, 9.422, 21.706], [8.763, 7.96, 23.094], [3.693, 8.118, 19.827], [3.511, 6.669, 23.469], [0.012, 1.419, 23.469], [5.259, 4.175, 21.703], [7.172, 2.716, 19.423], [7.012, 9.11, 23.522], [0.216, 2.993, 19.525], [3.431, 0.299, 19.931], [6.871, 5.485, 19.794], [5.575, 7.847, 17.362], [3.268, 2.452, 12.631], [5.078, 10.441, 18.013], [6.69, 8.196, 14.374], [4.308, 0.886, 15.076], [8.823, 2.97, 15.804], [3.621, 4.426, 14.018], [6.823, 7.98, 19.563], [5.272, 1.602, 13.252], [9.099, 4.08, 14.482], [6.938, 0.169, 19.826], [0.532, 8.968, 14.166], [3.34, 5.127, 17.108], [10.393, 4.4, 18.38], [5.67, 3.772, 13.658], [8.988, 8.348, 10.905], [3.715, 9.672, 14.526], [9.686, 9.966, 13.549], [3.342, 8.937, 16.338], [9.47, 2.945, 17.476], [7.042, 8.137, 12.688]]}, "structure_after_r2SCAN": {"cell_angstrom": [10.5, 10.5, 29.0], "elements": "O O O O O O O O O Si O O Si Si O Si Si Si O O O O O O O Si O O O O O Si O O O O O O O O O O Si Si Si O Si O O O Si O O O Si Si O O Si Si Si O Si O Si Si O O Si O Si Si O Hf O O Hf Hf Hf O O Hf Hf O O O O Hf O O O O Hf Hf Hf Hf Hf O O O O Hf Hf O O O Hf O Hf O O O Hf Hf O O Hf O O Hf O Hf O O O Hf Hf O O O O O O Hf O O O O O O O O O O O O Al O Al Lu O Lu O O Al Al Al O O Al O O O O", "tags": "01101110110101000101001000100111001000011100110111111101000100000100111121112212122111121122111111222112222212221121222222121221111122122212111111111111111111111111", "positions_angstrom": [[2.528, 2.356, 8.013], [2.961, 8.268, 11.072], [8.935, 0.468, 10.654], [9.384, 2.866, 5.74], [1.422, 2.24, 10.353], [3.155, 6.707, 17.504], [8.843, 1.171, 15.084], [5.701, 1.542, 8.398], [4.042, 2.626, 10.24], [1.668, 7.957, 10.157], [9.777, 0.232, 6.01], [2.502, 5.591, 12.702], [1.121, 2.605, 8.787], [8.394, -0.007, 14.116], [4.651, 5.591, 5.47], [5.046, 5.304, 8.625], [5.757, 1.38, 6.786], [9.625, 9.559, 10.08], [10.267, 6.33, 7.826], [7.5, 0.888, 12.895], [6.161, 8.542, 8.128], [0.676, 4.146, 8.63], [2.02, 9.511, 13.737], [8.3, 8.687, 6.458], [2.06, 7.514, 8.611], [2.782, 2.344, 6.394], [3.166, 0.318, 10.733], [6.246, 7.569, 5.685], [6.214, 5.723, 7.593], [0.395, 7.183, 13.374], [0.721, 9.297, 10.239], [1.031, 6.121, 12.365], [2.756, 3.814, 5.707], [6.211, 10.37, 6.311], [6.478, 1.85, 10.853], [10.495, 1.789, 7.946], [9.468, 9.701, 8.464], [2.093, 6.323, 6.301], [4.251, 1.66, 6.172], [5.246, 9.127, 10.39], [9.172, 5.123, 10.05], [6.943, 7.019, 10.179], [6.706, 8.83, 6.631], [8.045, 3.649, 6.327], [3.946, 9.514, 11.279], [8.665, 3.014, 11.589], [3.29, 5.213, 6.289], [8.124, 5.715, 12.189], [0.117, 4.745, 12.234], [4.64, 6.657, 9.416], [2.863, 1.871, 11.045], [5.803, 4.093, 9.414], [7.022, 6.485, 14.915], [7.125, 3.578, 15.861], [1.117, 7.121, 7.34], [8.005, 1.527, 11.445], [1.428, 1.684, 5.746], [7.371, 4.934, 5.498], [9.78, 4.975, 8.592], [9.195, 4.566, 11.558], [6.162, 5.963, 5.988], [6.855, 2.518, 6.35], [9.676, 9.382, 6.894], [8.59, 4.231, 7.767], [10.389, 1.69, 6.314], [5.735, 7.86, 9.519], [3.717, 4.89, 7.819], [0.492, 8.458, 6.648], [7.836, 7.301, 11.481], [0.96, 6.685, 10.822], [5.523, 2.522, 9.669], [4.17, 7.394, 15.982], [3.314, 8.882, 23.266], [3.576, 1.688, 16.573], [3.307, 2.378, 18.64], [3.038, 3.426, 15.831], [1.565, 2.482, 22.836], [1.565, 7.73, 22.833], [1.739, 6.422, 19.093], [6.817, 6.441, 23.202], [1.121, 8.3, 18.432], [3.314, 5.066, 21.735], [5.065, 7.73, 22.834], [0.032, 8.944, 15.732], [3.798, 5.89, 15.367], [7.296, 9.547, 14.899], [4.85, 8.137, 14.601], [-0.182, -0.183, 21.735], [8.7, 8.029, 17.912], [1.383, 4.856, 17.639], [-0.187, 3.632, 23.259], [5.064, 9.197, 21.446], [1.621, 1.494, 19.22], [5.154, 1.269, 19.124], [6.596, 3.907, 17.749], [10.151, 9.368, 17.493], [7.248, 4.751, 14.15], [4.864, 4.865, 17.639], [-0.184, 6.443, 23.202], [3.316, 1.192, 23.208], [1.566, 3.946, 21.444], [6.798, 9.183, 17.959], [3.031, 9.152, 18.106], [8.567, 9.201, 21.442], [1.567, 1.219, 21.254], [8.568, 6.472, 21.248], [8.565, 2.48, 22.829], [-0.184, 8.884, 23.26], [8.802, 1.523, 19.0], [6.812, 3.63, 23.255], [5.062, 1.218, 21.248], [6.816, 1.191, 23.199], [8.337, 6.471, 19.146], [4.899, 6.506, 19.032], [5.065, 6.469, 21.25], [8.409, 0.07, 17.648], [5.063, 2.48, 22.829], [8.564, 3.949, 21.441], [8.57, 1.221, 21.246], [-0.186, 5.066, 21.734], [1.568, 6.468, 21.25], [6.815, -0.186, 21.733], [-0.114, 0.158, 19.425], [3.315, 3.633, 23.262], [5.374, 2.214, 17.282], [6.814, 5.066, 21.734], [3.315, -0.185, 21.739], [10.307, 5.584, 19.532], [8.546, 4.985, 17.84], [4.512, 9.943, 12.738], [3.301, 5.282, 19.691], [1.936, 0.472, 17.419], [1.568, 9.194, 21.442], [8.566, 7.733, 22.83], [3.492, 7.905, 19.579], [3.315, 6.441, 23.206], [-0.185, 1.191, 23.206], [5.062, 3.947, 21.439], [6.992, 2.496, 19.163], [6.816, 8.882, 23.259], [0.027, 2.805, 19.348], [3.228, 0.083, 19.674], [6.674, 5.258, 19.53], [5.391, 7.652, 17.143], [3.211, 2.303, 12.584], [4.896, 10.24, 17.774], [6.597, 8.049, 14.269], [4.212, 0.717, 14.946], [8.759, 2.79, 15.595], [3.526, 4.271, 13.798], [6.644, 7.756, 19.321], [5.24, 1.478, 13.181], [9.012, 3.95, 14.312], [6.741, -0.048, 19.583], [0.461, 8.834, 13.998], [3.146, 4.957, 16.855], [10.225, 4.186, 18.149], [5.598, 3.665, 13.502], [8.977, 8.274, 10.841], [3.602, 9.542, 14.355], [9.567, 9.743, 13.358], [3.176, 8.752, 16.092], [9.401, 2.721, 17.255], [7.013, 8.031, 12.604]]}, "run_times": ["melt and quench of 2 cells with the learned potential PET-MAD, 64 runs (164 atoms): 2,126 to 6,002 s each on 4 vCPUs (AMD EPYC, Intel Xeon).", "r²SCAN relaxation, 128 runs (164 atoms): 113 to 1,000 s each on 16 vCPUs (AMD EPYC, Intel Xeon).", "HSE06 single point, 4 runs (164 atoms): 379 to 558 s each on 16 vCPUs (AMD EPYC)."]}